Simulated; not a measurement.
{"formula": "Cu2Au5In", "space_group": "I4/mmm", "property": "Bader charges", "method": {"name": "r²SCAN, with Bader's analysis of the density", "program": "our DFT code", "known_error": "In our tests on over 100 crystals, our DFT code's and VASP's mean charges of an element differed by 0.01 e in the median, and by about 0.3 e at most, in perchlorates, where our DFT code's match a calculation with all the electrons."}, "notes": ["Sites are numbered by element in the order of the structure's list, and are given only where an element's atoms differ by 0.05 e or more.", "A Bader charge is not an oxidation state: in a salt it's usually smaller, and in an alloy it also counts how the atoms share the space.", "Our own script averages the atoms' charges, and gives any maximum of the density on a bond between two like atoms of a non-metal or metalloid to those atoms.", "Electrons between the atoms, as in an electride, count as an atom's unless the density has a maximum there.", "The values leave out spin–orbit coupling."], "values": {"mean_charges_e": {"Cu": 0.33, "Au": -0.29, "In": 0.78}, "charges_of_unlike_sites_e": {"Au1": -0.15, "Au2": -0.32}, "mean_basin_volumes_Å3": {"Cu": 12.1, "Au": 18.6, "In": 15.3}}, "structure": {"cell": {"a": 5.731, "c": 8.07}, "sites": [["Cu", "4c", 0, 0.5, 0], ["Au", "2a", 0, 0, 0], ["Au", "8f", 0.25, 0.25, 0.25], ["In", "2b", 0, 0, 0.5]], "relaxed_in": "r²SCAN", "starting_structure": "a calculated one from the Alexandria database"}, "ground_state": {"method": "r²SCAN", "program": "our DFT code", "energy_above_hull_meV_per_atom": 49, "magnetic_order": "none"}, "run_times": {"this_property": ["Our DFT code, r²SCAN single point with Bader charges (8 atoms, 9×9×9 k-mesh): 21 s on 4 vCPUs (AMD EPYC)."]}}